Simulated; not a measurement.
{"formula": "WO3", "space_group": "P2_1/c", "property": "a dopant's or impurity's charge states, levels and formation energy", "of": {"defect": "interstitial Cl"}, "series": ["Guests between the atoms in WO3 (P2_1/c)", "Cl between the atoms in different crystals"], "results": {"r²SCAN": {"method": {"name": "r²SCAN supercell at one k-point, searched from several starting structures in PBEsol, corrected for its size, and set against HSE06's band edges, with the energies of the states that are stable or nearly so from a larger supercell of 160 atoms", "program": "VASP 6.6.1 for the supercells and the alignment of the band edges, and our DFT code for the host's permittivities, gap in HSE06 and competing phases, with our own scripts for the search, the relaxations and the size correction", "known_error": "As it's run here, against 10 measured levels of interstitials (all in Si or Ge), this method was 0.08 eV off on average, or 7% of the gap (18% at worst), where guessing mid-gap is 27% off. Any that it didn't find in the gap (2) count as at its edge. That passed our mark. The tests of the method as it's run here weren't blind: the calculation, and our rules for which values count, were refined after results on those cases had been seen, though nothing was fitted to them. Formation energies were checked only for 8 interstitial 3d metals in Si, and were 0.43 eV (16%) from measured ones on average, and mostly too low.", "formation_energies": "They are VASP's, all raised by 0.01 eV, which is our DFT code's difference from it on single points at a charge of +1, each with its own elements. That is because VASP's PAW files here are lighter."}, "values": {"host_band_gap_in_HSE06_eV": 3.1, "stable_charges": [3, 1, -1], "further_charges_may_be_stable": true, "transition_levels": [{"charges": "+3/+1", "above_valence_band_eV": 1.46, "below_conduction_band_eV": 1.65}, {"charges": "+1/-1", "above_valence_band_eV": 2.5, "below_conduction_band_eV": 0.61}], "formation_energy_with_fermi_level_at_valence_band_top_eV": {"+3": -1.44, "+2": 0.32, "+1": 1.47, "0": 4.39, "-1": 6.46}, "formation_energy_with_fermi_level_in_mid_gap_eV": 3.03, "growth_for_these_energies": {"favours_the_defect": "most", "chemical_potentials_from_elements_at_0_K_eV": {"Cl": -1.2}, "in_equilibrium_with": ["Cl₂ gas at 1000 K and 1 bar"]}, "capture_of_a_carrier": {"charge_before": -1, "captures": "hole", "zero_phonon_line_eV": 2.08, "relaxation_energy_eV": 0.97, "mean_phonon_energy_meV": 42, "huang_rhys_factor": 23.0, "classical_barrier_to_nonradiative_capture_eV": 0.31, "emission_peak_if_radiative_eV": 1.1, "emission_width_at_300_K_eV": 0.58}}, "bader_charges": {"method": "Bader's partition of r²SCAN's density in our DFT code, on VASP's structures and spins, in units of e. They are usually much smaller than formal charges.", "by_the_cell's_charge": {"+3": {"guest": 1.16, "nearest_neighbours": [{"element": "O", "count": 2, "mean_charge": -0.89, "in_the_perfect_crystal": -1.07}]}, "+1": {"guest": 0.3, "nearest_neighbours": [{"element": "O", "count": 1, "mean_charge": -0.93, "in_the_perfect_crystal": -1.09}]}, "−1": {"guest": -0.5, "nearest_neighbours": [{"element": "W", "count": 1, "mean_charge": 3.07, "in_the_perfect_crystal": 3.18}, {"element": "O", "count": 9, "mean_charge": -1.05, "in_the_perfect_crystal": -1.05}]}}}, "second_code": {"method": "Our DFT code repeated the stable states in r²SCAN as single points on VASP's structures and spins, with its own PAW files and its own energies of the elements. It then searched each for a lower electronic state, with the spin free and the atoms held. The structures, the band edges, any change in a larger supercell and any hydrogen-like estimate are taken from the first calculation, so those aren't checked.", "levels_above_valence_band": {"(+3/+1)": {"VASP_eV": 1.46, "dft_eV": 1.46, "difference_as_percent_of_the_gap": 0.1}, "(+1/−1)": {"VASP_eV": 2.5, "dft_eV": 2.49, "difference_as_percent_of_the_gap": -0.1}}, "formation_energy_from_the_elements_in_mid_gap": {"VASP_eV": 1.81, "dft_eV": 1.82, "difference_as_percent": 0.8}, "search_by_charge": {"+3": "It found no state more than 0.05 eV lower.", "+1": "It found no state more than 0.05 eV lower.", "−1": "It found no state more than 0.05 eV lower."}}}, "HSE06": {"method": {"name": "HSE06 supercell at one k-point, with the atoms relaxed from where r²SCAN left them after a search in PBEsol, and also from where the other hybrid did, and corrected for its size, with r²SCAN's changes of energy in a larger supercell of 160 atoms", "program": "Our DFT code, after the semilocal runs in VASP 6.6.1, with our own scripts for the search, the relaxations and the size correction", "known_error": "As it's run here, against 9 measured levels of interstitials (all in Si or Ge), this method was 0.13 eV off on average, or 12% of the gap (28% at worst), where guessing mid-gap is 26% off. Any that it didn't find in the gap (2) count as at its edge. That missed our pass mark, since it lacked over a fifth of the levels. It gave no value for 1 more. The tests of the method as it's run here weren't blind: the calculation, and our rules for which values count, were refined after results on those cases had been seen, though nothing was fitted to them."}, "values": {"host_band_gap_eV": 3.17, "stable_charges": [3, 1, -1], "further_charges_may_be_stable": true, "transition_levels": [{"charges": "+3/+1", "above_valence_band_eV": 1.5, "below_conduction_band_eV": 1.66}, {"charges": "+1/-1", "above_valence_band_eV": 2.52, "below_conduction_band_eV": 0.65}]}, "second_code": {"method": "For a random sample, VASP repeated this study in HSE06 with its own PAW files, from the same structures of r²SCAN's, which it relaxed. It shares the host's gap, the step from the supercell's k-point to the valence-band top, the permittivity and r²SCAN's changes in a larger supercell. It tried only the spins that r²SCAN had, and made no search for a lower state.", "levels_above_valence_band": {"(+3/+1)": {"dft_eV": 1.5, "VASP_eV": 1.53, "difference_as_percent_of_the_gap": 0.8}, "(+1/−1)": {"dft_eV": 2.52, "VASP_eV": 2.54, "difference_as_percent_of_the_gap": 0.8}}, "formation_energy_from_the_elements_in_mid_gap": {"dft_eV": 2.09, "VASP_eV": 2.02, "difference_as_percent": -3.1}}}, "DD-RSH-CAM": {"method": {"name": "DD-RSH-CAM supercell at one k-point, with the atoms relaxed from where r²SCAN left them after a search in PBEsol, and corrected for its size, with r²SCAN's changes of energy in a larger supercell of 160 atoms", "program": "Our DFT code, after the semilocal runs in VASP 6.6.1, with our own scripts for the search, the relaxations and the size correction", "known_error": "As it's run here, against 9 measured levels of interstitials (all in Si or Ge), this method was 0.23 eV off on average, or 20% of the gap (54% at worst), and mostly too high, where guessing mid-gap is 26% off. Any that it didn't find in the gap (2) count as at its edge. That missed our pass mark, since it lacked over a fifth of the levels. It gave no value for 1 more. The tests of the method as it's run here weren't blind: the calculation, and our rules for which values count, were refined after results on those cases had been seen, though nothing was fitted to them."}, "values": {"host_band_gap_eV": 3.86, "stable_charges": [3, 1, -1], "further_charges_may_be_stable": true, "transition_levels": [{"charges": "+3/+1", "above_valence_band_eV": 2.07, "below_conduction_band_eV": 1.79}, {"charges": "+1/-1", "above_valence_band_eV": 3.01, "below_conduction_band_eV": 0.85}]}, "second_code": {"method": "For a random sample, VASP repeated this study in DD-RSH-CAM with its own PAW files, from the same structures of r²SCAN's, which it relaxed. It shares the host's gap, the step from the supercell's k-point to the valence-band top, the permittivity and r²SCAN's changes in a larger supercell. It tried only the spins that r²SCAN had, and made no search for a lower state.", "levels_above_valence_band": {"(+3/+1)": {"dft_eV": 2.07, "VASP_eV": 2.2, "difference_as_percent_of_the_gap": 3.3}, "(+1/−1)": {"dft_eV": 3.01, "VASP_eV": 3.11, "difference_as_percent_of_the_gap": 2.5}}}}}, "agreement": "The functionals r²SCAN, HSE06 and DD-RSH-CAM agree that this defect can turn positive (a donor level) or negative (an acceptor level), and that it is stable at a charge of +3, +1 and −1. A level counts here however deep it is, and needn't dope the crystal. Further charges may be stable in each. Of the levels that can be compared, (+3/+1) differs most: r²SCAN, HSE06 and DD-RSH-CAM put it 47%, 47% and 54% of the way up their gaps, and differ by 7% of the gap. These results aren't independent: the hybrids start from r²SCAN's structures and spins, or from each other's, and try no other charge, and r²SCAN takes HSE06's band edges.", "formation_energy_from_the_elements_in_mid_gap": {"about": "The guest comes from its element at 0 K, and any atom that it replaces returns to its own, so no compound limits their chemical potentials. The Fermi level is in the middle of HSE06's gap, and each method has its own lowest charge there. The elements have r²SCAN's structures and magnetic orders in each method, but for weak moments and moves worth under 0.05 eV, and any change that r²SCAN found in a larger supercell is added in each. Unless it's noted otherwise, the r²SCAN and rev-vdW-DF2 values are VASP's, shifted by our DFT code's difference from it on single points in r²SCAN. The HSE06 value comes from the same code and supercells as its levels, with no dispersion forces. The rev-vdW-DF2 value comes from single points in VASP on r²SCAN's structures and spins, at each charge within 0.5 eV of the lowest in r²SCAN. HSE06's and rev-vdW-DF2's formation energies haven't been checked against measurements.", "r²SCAN": {"program": "VASP, shifted towards our DFT code", "charge": 1, "energy_eV": 1.82}, "HSE06": {"program": "our DFT code", "charge": 1, "energy_eV": 2.09, "by_charge_with_fermi_level_at_valence_band_top_eV": {"+3": -2.5, "+1": 0.51, "−1": 5.55}}, "rev-vdW-DF2": {"program": "VASP, shifted towards our DFT code", "charge": 1, "energy_eV": 1.49}, "agreement": {"on_the_sign": "they agree", "spread_eV": 0.6, "spread_as_percent_of_the_mean_size": 33}}, "explaining_quantities": {"about": "These are for the first supercell, and the charges that came out stable, except those whose energy is only an estimate. Each functional relaxes from the last one's structure, and stops once it's predicted to gain under 8 meV more (16 in r²SCAN, after its first step), so distances may be a few hundredths of an Å off its own minimum, or still the last one's. One k-point can split bonds that should be equal, by as much as 6% for a soft centre in a narrow gap, and so a splitting of that size doesn't show a real distortion. A guest's move off its site may be false too. Orbitals are Kohn–Sham ones at the supercell's one k-point, which misses the band edges, and count from that functional's own valence-band top with no correction for the cell's charge, so they aren't transition levels. The nearest atoms needn't all be bonded.", "host_band_edges_on_r²SCAN's_structure_with_the_mean_potentials_aligned": {"r²SCAN": {"valence_band_top_eV": 0.0, "conduction_band_bottom_eV": 2.1}, "HSE06": {"valence_band_top_eV": -0.67, "conduction_band_bottom_eV": 2.43}}, "host_static_permittivity_in_r²SCAN_principal_values": [10.3, 37.6, 60.6], "r²SCAN": {"moments_and_shares": "within VASP's atomic spheres", "by_charge": {"+3": {"nearest_atoms_Å": {"O": [1.58, 1.59, 2.65, 2.74]}, "largest_move_of_a_host_atom_Å": 0.71, "the_cell's_moment_μB": 0, "highest_filled_orbital": {"eV": 0.18, "percent_on_the_guest": 0}, "lowest_empty_orbital": {"eV": 2.2, "percent_on_the_guest": 0}}, "+1": {"nearest_atoms_Å": {"O": [1.66, 2.67, 2.7, 2.72]}, "largest_move_of_a_host_atom_Å": 0.3, "the_cell's_moment_μB": 0, "highest_filled_orbital": {"eV": 0.63, "percent_on_the_guest": 48}, "lowest_empty_orbital": {"eV": 2.45, "percent_on_the_guest": 0}}, "-1": {"nearest_atoms_Å": {"W": [2.36], "O": [2.54, 2.59, 2.66, 2.66, 2.7, 2.73, 2.75, 2.8, 2.81]}, "largest_move_of_a_host_atom_Å": 0.61, "the_cell's_moment_μB": 0, "highest_filled_orbital": {"eV": 1.08, "percent_on_the_guest": 61}, "lowest_empty_orbital": {"eV": 2.47, "percent_on_the_guest": 0}}}}, "HSE06": {"moments_and_shares": "Hirshfeld's and Voronoi's, in our DFT code", "by_charge": {"+3": {"nearest_atoms_Å": {"O": [1.58, 1.58, 2.64, 2.7]}, "largest_move_of_a_host_atom_Å": 0.72, "the_cell's_moment_μB": 0, "highest_filled_orbital": {"eV": 0.25, "percent_on_the_guest": 0}, "lowest_empty_orbital": {"eV": 3.27, "percent_on_the_guest": 0}}, "+1": {"nearest_atoms_Å": {"O": [1.64, 2.69, 2.7, 2.74]}, "largest_move_of_a_host_atom_Å": 0.31, "the_cell's_moment_μB": 0, "highest_filled_orbital": {"eV": 0.64, "percent_on_the_guest": 49}, "lowest_empty_orbital": {"eV": 3.53, "percent_on_the_guest": 0}}, "-1": {"nearest_atoms_Å": {"W": [2.36], "O": [2.54, 2.64, 2.64, 2.68, 2.71, 2.73, 2.75, 2.8, 2.83, 2.89]}, "largest_move_of_a_host_atom_Å": 0.56, "the_cell's_moment_μB": 0, "highest_filled_orbital": {"eV": 1.14, "percent_on_the_guest": 63}, "lowest_empty_orbital": {"eV": 3.5, "percent_on_the_guest": 0}}}}, "DD-RSH-CAM": {"moments_and_shares": "Hirshfeld's and Voronoi's, in our DFT code", "by_charge": {"+3": {"nearest_atoms_Å": {"O": [1.56, 1.57, 2.62, 2.65]}, "largest_move_of_a_host_atom_Å": 0.71, "the_cell's_moment_μB": 0, "highest_filled_orbital": {"eV": 0.25, "percent_on_the_guest": 0}, "lowest_empty_orbital": {"eV": 4.04, "percent_on_the_guest": 0}}, "+1": {"nearest_atoms_Å": {"O": [1.64, 2.67, 2.73, 2.74]}, "largest_move_of_a_host_atom_Å": 0.35, "the_cell's_moment_μB": 0, "highest_filled_orbital": {"eV": 0.6, "percent_on_the_guest": 53}, "lowest_empty_orbital": {"eV": 4.27, "percent_on_the_guest": 0}}, "-1": {"nearest_atoms_Å": {"W": [2.37], "O": [2.57, 2.62, 2.66, 2.68, 2.73, 2.75, 2.76, 2.79, 2.82, 2.84]}, "largest_move_of_a_host_atom_Å": 0.47, "the_cell's_moment_μB": 0, "highest_filled_orbital": {"eV": 1.18, "percent_on_the_guest": 67}, "lowest_empty_orbital": {"eV": 4.21, "percent_on_the_guest": 0}}}}}, "structure": {"host": {"relaxed_in": "r²SCAN", "relaxed_by": "our DFT code", "cell": {"a": 5.285, "b": 5.195, "c": 7.74, "beta": 91.36}, "sites": [["W", "4e", 0.2458, 0.2352, 0.2141], ["O", "4e", 0.0393, 0.5369, 0.2825], ["O", "4e", 0.2482, 0.1853, 0.494], ["O", "4e", 0.469, 0.5314, 0.7175]], "starting_structure": "a calculated one from the Materials Project"}, "defect_in_r²SCAN": {"supercell_vectors_Å": [[0.0, -10.39, 0.0], [10.571, 0.0, 0.012], [5.093, -5.195, 7.743]], "the_16_nearest_atoms_from_the_guest_by_charge_Å": {"+3": [["O", -0.92, 0.89, -0.93], ["O", 0.89, -0.88, -0.98], ["O", 1.64, 1.61, -1.32], ["O", -1.59, -1.62, -1.54], ["O", 1.07, 1.08, 2.35], ["O", -0.27, -2.74, 0.57], ["O", -2.84, -0.35, 0.52], ["O", 2.88, 0.08, 0.51], ["O", 0.12, 2.93, 0.54], ["O", -1.56, 1.43, 2.14], ["O", 1.44, -1.5, 2.29], ["W", 0.01, -2.89, -1.17], ["W", 0.02, 2.88, -1.21], ["O", -1.23, -1.14, 2.64], ["W", -2.73, -0.22, -1.63], ["W", 2.75, 0.21, -1.61]], "+1": [["O", -0.8, -0.83, -1.19], ["O", 0.29, 2.64, 0.25], ["O", 1.79, -1.34, -1.5], ["O", 1.32, -0.99, 2.16], ["O", -2.69, 0.51, 0.29], ["O", 1.43, 1.36, -1.97], ["O", 0.27, -2.77, 0.29], ["O", -1.32, 1.72, -1.8], ["O", -1.43, -1.36, 2.03], ["O", -0.98, 1.29, 2.35], ["O", 2.81, 0.47, 0.33], ["W", -2.64, 0.26, -1.44], ["W", 0.14, -2.36, 2.0], ["W", 0.23, -2.52, -1.9], ["W", 2.93, 0.08, -1.38], ["W", 0.23, 2.7, -1.92]], "-1": [["W", 0.1, -1.97, -1.28], ["O", -1.33, -1.02, -1.91], ["O", 1.21, -0.81, 2.14], ["O", 1.77, -1.25, -1.54], ["O", 0.09, 2.64, 0.32], ["O", 0.02, -2.67, 0.36], ["O", -2.66, 0.59, 0.24], ["O", 1.28, 1.45, -1.96], ["O", 2.72, 0.6, 0.28], ["O", -1.5, -1.16, 2.07], ["O", -1.4, 1.75, -1.93], ["O", -1.13, 1.43, 2.48], ["W", 0.14, 2.97, -1.4], ["W", -2.64, 0.42, -1.97], ["W", -2.7, 0.23, 1.96], ["W", 2.69, 0.22, 2.01]]}}}, "notes": {"on all the methods": ["Charges from +3 to −1 were calculated, in a supercell of 64 atoms whose images lie 10.4 Å apart. There, at one mean-value k-point, away from Γ, VASP relaxed 90 defect structures with PBEsol, and then, with r²SCAN, the best at each charge that the defect held. A relaxation stops, often at its first step in the second functional, once it is predicted to gain under 4 meV more in the first or 8 meV in the second (16 after its first step), and that gain is counted. One that runs out of steps may have up to 50 meV left. The size correction (after Kumagai and Oba) uses a static permittivity of 10 to 61 by axis. Of the structures in PBEsol, 48 began from random places, at charges of +3, +1, 0 and −1, and 18 of these came to no usable end. Where PBEsol left other forms near the best there, the lowest few were relaxed in r²SCAN too. Last, ten in PBEsol began from the best structure of a nearby charge. That stage found no clearly lower state that is counted. Since the first supercell's size can decide between close structures, three more of them, at charges of +3 and −1, were relaxed in r²SCAN in a larger one too. For the charge +3 such a structure lies 0.18 eV (6% of HSE06's gap) below the earlier choice there, and 0.51 eV above it in the first supercell. It takes that one's place in both cells. A structure that was replaced didn't go on to the hybrids, in which it could be the lower.", "Only its likeliest places and some random ones were calculated, so a lower one may have been missed.", "A guest that takes a host atom's site, and leaves that atom between the others, can count as this defect too, but the search often misses such forms. The values aren't compared with those of the two as separate defects, which may cost less.", "Only the nearest neighbours are listed, so longer bonds may be left out.", "Every value leaves out spin–orbit coupling, which in r²SCAN narrows the host's gap by 0.05 eV (2%).", "The host was relaxed with its symmetry kept. On a coarser k-mesh that both codes took, VASP's gap with the supercell's PAW files differs from our DFT code's in HSE06 by −0.182 eV (−5.9%), and in DD-RSH-CAM by −0.275 eV (−7.0%). The conduction-band bottom is set by our DFT code's gap, so depths below it from VASP's cells would change by as much against VASP's own.", "DD-RSH-CAM's share of exact exchange comes from the electronic permittivity in r²SCAN, and wasn't made self-consistent. Fitted to the screening in the random-phase approximation on r²SCAN's bands, its inverse range is 1.33 Å⁻¹.", "The search can still miss a lower structure. In 91 settled defects of a random sample, twelve further random starting structures at each charge that they held lowered the least energy at some Fermi level by over 0.1 eV in 11, in r²SCAN's first supercell. The median of those falls was 0.4 eV (17% of the gap), and the largest 1.9 eV. Counting unstable charges too, 27 of 424 states fell by over 0.1 eV. This record's values include no such further random structures.", "To scale any error here, 0.1 eV is 3.2% of this crystal's gap in HSE06. The tests and other runs of ours that the methods' notes cite mostly used earlier builds of the programs."], "on r²SCAN": ["Aligned by the mean electrostatic potential, HSE06's valence-band top lies 0.67 eV below r²SCAN's, and its conduction-band bottom 0.33 eV above r²SCAN's, whose gap is 2.10 eV with the supercell's settings. Unless it is said below, a deep level stays put while those edges move, so its depth changes by that edge's shift.", "With r²SCAN, VASP also relaxed the states that are stable or nearly so in a larger supercell, of 160 atoms whose images lie 13.9 Å apart, and corrected them likewise. That changed their energies by +0.13 eV at +3, −0.04 eV at +2, −0.05 eV at +1, −0.06 eV at 0 and −0.07 eV at −1. The results include those changes, while the structures and the relaxation that follows a capture are the first cell's. Any other charge takes the change of the nearest one that was repeated, or of that one's earlier structure where the larger cell chose another. Counting from the valence-band top, and with the structures that the larger cell chose, the first cell alone gave (+3/+1) at 1.55 eV; (+1/−1) at 2.50 eV.", "The level (+3/+1) takes more than one electron at once (negative U), and there the charge +2 lies 0.30 eV higher. The level (+1/−1) takes more than one electron at once (negative U), and there the charge 0 lies 0.42 eV higher.", "At a charge of −1, it has 1 W at 2.36 Å and 9 O at 2.54 to 2.81 Å. At a charge of +1, it has 1 O at 1.66 Å. At a charge of +3, it has 2 O at 1.58 Å, and 4 O atoms have moved 0.5 to 0.7 Å off their sites.", "From its element at 0 K, whatever else that would form, it costs 1.20 eV less.", "At a charge of −1 the defect can capture a hole from the valence-band top, which frees 2.08 eV. The atoms then move, by 3.9 amu^½ Å in mass-weighted distance, and give 0.97 eV to phonons, so the emission peaks at 1.10 eV. Of that relaxation, 0.30 eV is the correction for the cell's size, mostly for the ions' polarisation beyond it. The motion and its forces are only those within the cell. By the forces that set off that motion, the phonons' mean energy is 42 meV, and so the Huang–Rhys factor is 23. That makes the band 0.48 eV wide at half its height in the cold, and 0.58 eV at 300 K. The two states' parabolas cross 0.31 eV up, which is the classical barrier to capture without light. Any error in HSE06's gap passes into these energies. This capture is at the level (0/−1), 2.08 eV above the valence-band top and 1.03 eV below the conduction-band bottom. That isn't among the levels above, since the state at a charge of 0 misses being stable by 0.42 eV where it comes nearest. In that state, with one unpaired electron and 80% of the atoms' spin on one Cl and one O, it has 5 O at 2.24 to 2.73 Å and 1 W at 2.49 Å. Stiff modes rule the phonons' mean energy, so the Huang–Rhys factor is a lower bound. The hole is taken from its band's edge, though by this method it first traps itself in this crystal, by 0.39 eV, which would lower the zero-phonon line by as much. In our tests of an earlier version of this method in GaN, emission peaks were 0.15 to 0.9 eV too low, or 4 to 26% of its gap.", "At a charge of +1 at least one starting structure didn't settle, or moved atoms too far out for this cell, and is left out. The search stops at a charge of +3, though the defect may have more electrons to lose. So a level may be missing, and the formation energy too high where the Fermi level is low.", "Cl₂ is taken as no richer than at 1000 K and 1 bar, and all else is at 0 K. With the Fermi level less than 0.48 eV above the valence-band top its energy is below zero, so it would form until it had pushed the Fermi level back.", "In such a compound of W, HSE06's gap may be too wide as well as too narrow, and the levels' depths err with it. The edges' error also passes into the formation energies of charged states, and of those with a shallow or localised carrier.", "The chemical potentials rest on energies at 0 K in r²SCAN, by our DFT code, of the elements, the host and any competing phases, each relaxed within its symmetry and searched for lower magnetic states in small cells. Those phases were picked from lists of known and predicted crystals by earlier calculations and learned potentials' estimates, so one may have been missed. Unmeasured cells that seem to be only the host with a little of the guest weren't counted."], "on HSE06": ["Our DFT code then relaxed the perfect cell and six of the defect's structures in HSE06, on the same lattice. The perfect cell's atoms moved by up to 0.07 Å, which gained 0.30 eV, and the defect's structures were given the same moves beforehand. The valence-band top and the gap of 3.17 eV are HSE06's by our DFT code for the crystal's own cell, whose atoms were relaxed likewise, but on a k-mesh and with its symmetry kept. That widened the gap by 0.06 eV.", "At each structure's end our DFT code searched for a lower electronic state, with the net spin free. The atoms were held in that search, so it can miss a state that is lower only once they have moved. For the states that count it found none more than 0.03 eV lower.", "At a charge of +2 the defect was also relaxed from the structure and spin that it has in DD-RSH-CAM, which gave the state that counts, whose gain on relaxing is from there.", "With r²SCAN, VASP also relaxed the states that are stable or nearly so in a larger supercell, of 160 atoms whose images lie 13.9 Å apart, and corrected them likewise. That changed their energies by +0.13 eV at +3, −0.04 eV at +2, −0.05 eV at +1, −0.06 eV at 0 and −0.07 eV at −1. HSE06 wasn't run in that cell, and its energies at those charges are given the same changes. Any other charge takes the change of the nearest one that was repeated, or of that one's earlier structure where the larger cell chose another.", "As the Fermi level rises through the gap, the defect's charge goes from +3 to +1, then −1. (+3/+1) lies 1.50 eV above the valence-band top and 1.66 eV below the conduction-band bottom. It takes more than one electron at once (negative U), and there the charge +2 lies 0.51 eV higher. (+1/−1) lies 2.52 eV above the valence-band top and 0.65 eV below the conduction-band bottom. It takes more than one electron at once (negative U), and there the charge 0 lies 0.57 eV higher.", "Counting from the valence-band top, the study from r²SCAN's energies, in HSE06's gap of 3.10 eV on r²SCAN's structure, has (+3/+1) at 1.46 eV; (+1/−1) at 2.50 eV.", "At a charge of −1, it has 1 W at 2.36 Å and 9 O at 2.54 to 2.83 Å. At a charge of +1, it has 1 O at 1.64 Å. At a charge of +3, it has 2 O at 1.58 Å, and 2 O atoms have moved 0.5 to 0.7 Å off their sites.", "The defect's own relaxation in HSE06 gained 0.20 eV at +3, 0.22 eV at +2, 0.11 eV at +1, 0.07 eV at 0 and 0.06 eV at −1.", "At a charge of +1 at least one starting structure didn't settle, or moved atoms too far out for this cell, and is left out. The search stops at a charge of +3, though the defect may have more electrons to lose. So a level may be missing where the Fermi level is low.", "In such a compound of W, HSE06's gap may be too wide as well as too narrow, and the levels' depths err with it."], "on DD-RSH-CAM": ["Our DFT code then relaxed the perfect cell and five of the defect's structures in DD-RSH-CAM, on the same lattice. The perfect cell's atoms moved by up to 0.16 Å, which gained 1.24 eV, and the defect's structures were given the same moves beforehand. The valence-band top and the gap of 3.86 eV are DD-RSH-CAM's by our DFT code for the crystal's own cell, whose atoms were relaxed likewise, but on a k-mesh and with its symmetry kept. That narrowed the gap by 0.04 eV. DD-RSH-CAM's share of exact exchange falls from 100% at short range to 19% at long range, which is the inverse of the crystal's electronic permittivity, and is half way between at 0.4 Å. Where a band edge is made of d levels whose shell isn't full, DD-RSH-CAM's gap can be far too wide: by 1 to 3 eV in the monoxides from MnO to NiO (Liu et al., 2020, J. Phys.: Condens. Matter 32, 015502). In our tests it is 0.7 eV too wide in TiO₂, whose shell is empty, and in LiCoO₂, whose cobalt has no moment, it is 6.5 eV where HSE06 gives 4.2.", "At each structure's end our DFT code searched for a lower electronic state, with the net spin free. The atoms were held in that search, so it can miss a state that is lower only once they have moved. For the states that count it found none more than 0.03 eV lower.", "With r²SCAN, VASP also relaxed the states that are stable or nearly so in a larger supercell, of 160 atoms whose images lie 13.9 Å apart, and corrected them likewise. That changed their energies by +0.13 eV at +3, −0.04 eV at +2, −0.05 eV at +1, −0.06 eV at 0 and −0.07 eV at −1. DD-RSH-CAM wasn't run in that cell, and its energies at those charges are given the same changes. Any other charge takes the change of the nearest one that was repeated, or of that one's earlier structure where the larger cell chose another.", "As the Fermi level rises through the gap, the defect's charge goes from +3 to +1, then −1. (+3/+1) lies 2.07 eV above the valence-band top and 1.79 eV below the conduction-band bottom. It takes more than one electron at once (negative U), and there the charge +2 lies 0.39 eV higher. (+1/−1) lies 3.01 eV above the valence-band top and 0.85 eV below the conduction-band bottom. It takes more than one electron at once (negative U), and there the charge 0 lies 0.58 eV higher.", "Counting from the valence-band top, the study from r²SCAN's energies, in HSE06's gap of 3.1 eV, has (+3/+1) at 1.46 eV; (+1/−1) at 2.50 eV. That puts (+3/+1) 1.65 eV and (+1/−1) 0.61 eV below HSE06's conduction-band bottom.", "At a charge of −1, it has 1 W at 2.37 Å and 10 O at 2.57 to 2.84 Å. At a charge of +1, it has 1 O at 1.64 Å. At a charge of +3, it has 2 O at 1.56 Å, and one O atom has moved 0.7 Å towards it.", "The defect's own relaxation in DD-RSH-CAM gained 1.04 eV at +3, 0.87 eV at +2, 0.45 eV at +1, 0.22 eV at 0 and 0.23 eV at −1.", "At a charge of +1 at least one starting structure didn't settle, or moved atoms too far out for this cell, and is left out. The search stops at a charge of +3, though the defect may have more electrons to lose. So a level may be missing where the Fermi level is low."]}, "run_times": ["HSE06 single point, with a search for lower states, in our DFT code (64 atoms): 390 s on 8 vCPUs (AMD EPYC).", "HSE06 relaxation, with a search for lower states, in our DFT code, 7 runs (64 to 65 atoms): 168 to 1,361 s each on 8 vCPUs (AMD EPYC, Intel Xeon).", "HSE06 band edges of the host in our DFT code (16 atoms): 20 s on 16 vCPUs (AMD EPYC).", "HSE06 relaxation of the host's own cell in our DFT code (16 atoms): 77 s on 8 vCPUs (AMD EPYC).", "HSE06 band edges of the host in our DFT code (16 atoms): 58 s on 8 vCPUs (Intel Xeon).", "DD-RSH-CAM single point, with a search for lower states, in our DFT code (64 atoms): 540 s on 8 vCPUs (AMD EPYC).", "DD-RSH-CAM relaxation, with a search for lower states, in our DFT code, 7 runs (64 to 65 atoms): 377 to 4,535 s each on 8 vCPUs (AMD EPYC, Intel Xeon).", "DD-RSH-CAM band edges of the host in our DFT code (16 atoms): 30 s on 16 vCPUs (AMD EPYC).", "DD-RSH-CAM relaxation of the host's own cell in our DFT code (16 atoms): 395 s on 8 vCPUs (Intel Xeon).", "DD-RSH-CAM band edges of the host in our DFT code (16 atoms): 154 s on 8 vCPUs (Intel Xeon).", "HSE06 single point of a reference in our DFT code (2 atoms): 6 s on 8 vCPUs (AMD EPYC).", "r²SCAN single point, with a search for lower states, in our DFT code, 4 runs (64 to 65 atoms): 34 to 47 s each on 8 vCPUs (AMD EPYC, Intel Xeon).", "r²SCAN single point of a reference in our DFT code (2 atoms): 4 s on 8 vCPUs (AMD EPYC)."]}